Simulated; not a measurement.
{"title": "S in place of Ge, by its depth in H-covered Ge(110)", "sort": "surface segregation", "process": "epitaxy on Ge from the vapour, or its doping, pretreatment or contamination", "equation": "S (deep) + Ge (shallow) → S (shallow) + Ge (deep)", "surface": "H-covered Ge(110): unreconstructed. Each dangling bond bears H.", "series": [{"series": "surface segregation, as the dopant changes (crystal: Ge; face: (110); cover: H)", "what_changes": "the dopant", "here": "S"}, {"series": "surface segregation, as the crystal changes (dopant: S; face: (110); cover: H)", "what_changes": "the crystal", "here": "Ge"}, {"series": "surface segregation, as the face changes (dopant: S; crystal: Ge; cover: H)", "what_changes": "the face", "here": "(110)"}, {"series": "surface segregation, as the cover changes (dopant: S; crystal: Ge; face: (110))", "what_changes": "the cover", "here": "H"}], "method": {"slab": "The slab has 9 atomic layers, and was built at the bulk's r²SCAN+rVV10 lattice constants. Its lowest layer is held, as is the underside's ending of H. The top's reconstruction and cover were chosen, and weren't tested against others. The dopant was relaxed from the lattice's sites, and from those with four neighbours in the lattice also with one bond stretched. No other form, such as an interstitial, was searched for. For this record DFT relaxed all but the 24 held atoms of the slab's 132 (Ge₁₀₇H₂₄S), in a periodic cell of 12.00 by 11.31 Å at 90° (1.36 nm²) that is 32.5 Å high.", "dft": "Plane-wave PAW DFT in our DFT code, with a cutoff of 510 eV (around which the plane waves fade out), a 2×2 mesh of k-points shifted from Γ by 0.5 and 0.5 of a step, Gaussian smearing of 0.02 eV and a dipole correction. Each gas is one molecule in a box, at the same cutoff. Structures were converged on r²SCAN+rVV10's own forces, to 0.03 eV/Å unless a doubt says otherwise, by our optimiser, in which a learned potential only chooses the next point. Each energy is then a single point with a search for lower electronic states, magnetic ones included. The values in HSE06-D3(BJ), rev-vdW-DF2, RPBE and ωB97M-V are such single points on r²SCAN+rVV10's structures, and not those methods' own minima or saddles. RPBE has no dispersion term, so can put a state that dispersion binds, as it does a large adsorbed molecule, far too high.", "search": "Each slab was relaxed by DFT from the built lattice, with no search for rebuilt forms, so a lower form may exist."}, "known_errors": ["This sort of step missed our check against measurements. Against 6 measured segregation enthalpies on Si(001) and Ge(001), r²SCAN+rVV10 was off by 0.29 eV on average (53% of their mean size), and too low in 4. On the same structures the error was 0.30 eV (53%) in HSE06-D3(BJ), 0.26 eV (47%) in rev-vdW-DF2, 0.28 eV (51%) in RPBE. Of 9 differences over 0.3 eV between those cases, r²SCAN+rVV10 had the right sign in 8, and was off by 0.39 eV (72%) on average. The references are all one laboratory's, from growth that may not have reached equilibrium, and no compound was checked.", "On our structures, mostly of non-metals, VASP's single points repeated 133 of r²SCAN+rVV10's barriers to 0.008 eV on average (1% of their mean size), and 159 reaction energies to 0.012 eV (1%). A finer k-mesh moved such values by under 0.01 eV on average (under 1%), and by 0.17 eV at most.", "Segregation energies can depend more on the k-mesh than that average, where the dopant gives a carrier. A dopant can also give its carrier to the surface's own states, and its energy then needn't have levelled off by the deep reference's layer.", "Energies are electronic ones, extrapolated to no smearing, with no zero-point, thermal or entropy terms and no spin–orbit coupling. They hold for this slab and coverage, and the slab's size wasn't varied for this case."], "doubts": ["Some of these results are doubtful; see the notes after them."], "values": [{"quantity": "segregation energy to the top atomic layer", "definition": "The neutral slab's energy with the S atom there, less that with it in the sixth atomic layer, so it's negative where the shallower site is favoured. There is one S atom to 136 Å² of the face, so neither state is the dilute bulk's. In a covered site the S atom starts bonded to that site's H.", "eV": {"r²SCAN+rVV10": -0.94, "HSE06-D3(BJ)": -1.15, "rev-vdW-DF2": -0.86, "RPBE": -0.99}, "agreement": "The slab's 3 methods with dispersion agree on the sign, and span 0.29 eV, or 31% of r²SCAN+rVV10's value. RPBE, without dispersion, has the same sign as r²SCAN+rVV10."}, {"quantity": "segregation energy to the second atomic layer", "definition": "As for the value before, at this site.", "eV": {"r²SCAN+rVV10": -0.45, "HSE06-D3(BJ)": -0.57, "rev-vdW-DF2": -0.5, "RPBE": -0.7}, "agreement": "The slab's 3 methods with dispersion agree on the sign, and span 0.12 eV, or 27% of r²SCAN+rVV10's value. RPBE, without dispersion, has the same sign as r²SCAN+rVV10."}, {"quantity": "segregation energy to the third atomic layer", "definition": "As for the value before, at this site.", "eV": {"r²SCAN+rVV10": -0.08, "HSE06-D3(BJ)": -0.24, "rev-vdW-DF2": -0.12, "RPBE": -0.17}, "agreement": "The slab's 3 methods with dispersion agree on the sign, and span 0.16 eV. RPBE, without dispersion, has the same sign as r²SCAN+rVV10."}, {"quantity": "segregation energy to the fourth atomic layer", "definition": "As for the value before, at this site.", "eV": {"r²SCAN+rVV10": 0.0, "HSE06-D3(BJ)": 0.0, "rev-vdW-DF2": 0.0, "RPBE": -0.01}, "agreement": "The slab's 3 methods with dispersion span 0.00 eV."}, {"quantity": "segregation energy to the top atomic layer, with that site's H gone to the gas as ½ H₂", "definition": "The energy of the slab with a bare S atom in its top layer and of half a H₂ molecule, less that of the wholly covered slab with the S atom in the sixth atomic layer.", "eV": {"r²SCAN+rVV10": -1.21, "HSE06-D3(BJ)": -1.31, "rev-vdW-DF2": -1.0, "RPBE": -1.11}, "agreement": "The slab's 3 methods with dispersion agree on the sign, and span 0.31 eV, or 26% of r²SCAN+rVV10's value. RPBE, without dispersion, has the same sign as r²SCAN+rVV10."}], "notes": ["HSE06-D3(BJ)'s values are less sure, since the program warned of the state “S in the top atomic layer, without that site's H” (gap may close)."], "states": {"about": "All of these are r²SCAN+rVV10's, unless a key names another method. An atom's number is its place in the cell, and a bonded neighbour is any atom within about 1.3 times the sum of the covalent radii, which at a saddle can be a mere contact. Bader's charges are left out where their basins were doubtful, and on a slab with covalent bonds between like atoms, where their signs can mislead. Löwdin's are on another scale, and are too positive by the electrons that their orbitals miss, as their mean shows. Atoms' moments are Hirshfeld's. A slab's gap and edges are those of the whole thin slab at its k-points, surface states and underside included, so they aren't the material's own. Those points omit Γ, so they can overstate even the slab's gap, and serve only to compare states. Where a molecule has no bound empty level, its LUMO is a state of its box. The dipole is the whole cell's, and is positive where its positive end is on top.", "each": [{"state": "S in the top atomic layer", "formula": "Ge₁₀₇H₂₄S", "forms_relaxed_by_dft": 1, "bonded_neighbours_Å": {"S8": "H131 1.37, Ge4 2.42, Ge5 2.42"}, "loewdin_charges_e": {"S8": 0.02, "mean of all atoms": 0.03}, "gap_eV": {"r²SCAN+rVV10": 0.96, "HSE06-D3(BJ)": 1.34}, "band_edges_from_the_vacuum_eV": {"r²SCAN+rVV10": {"highest_filled": -4.35, "lowest_empty": -3.39}, "HSE06-D3(BJ)": {"highest_filled": -4.49, "lowest_empty": -3.15}}, "dipole_e_Å": 0.23, "positions_Å": "Ge4 1.90 4.04 23.21; Ge5 6.09 4.05 23.21; S8 3.99 4.89 24.08; H131 4.00 3.95 25.07"}, {"state": "S in the second atomic layer", "formula": "Ge₁₀₇H₂₄S", "forms_relaxed_by_dft": 2, "bonded_neighbours_Å": {"S20": "Ge32 2.38, Ge23 2.42, Ge22 2.42"}, "loewdin_charges_e": {"S20": -0.09, "mean of all atoms": 0.03}, "gap_eV": {"r²SCAN+rVV10": 1.21, "HSE06-D3(BJ)": 1.59}, "band_edges_from_the_vacuum_eV": {"r²SCAN+rVV10": {"highest_filled": -5.17, "lowest_empty": -3.95}, "HSE06-D3(BJ)": {"highest_filled": -5.34, "lowest_empty": -3.76}}, "dipole_e_Å": -0.4, "positions_Å": "S20 4.00 7.10 21.09; Ge22 2.00 8.46 21.14; Ge23 6.00 8.46 21.14; Ge32 4.00 5.69 19.17"}, {"state": "S in the third atomic layer", "formula": "Ge₁₀₇H₂₄S", "forms_relaxed_by_dft": 2, "bonded_neighbours_Å": {"S32": "Ge44 2.37, Ge28 2.39, Ge29 2.39"}, "loewdin_charges_e": {"S32": -0.12, "mean of all atoms": 0.03}, "gap_eV": {"r²SCAN+rVV10": 1.03, "HSE06-D3(BJ)": 1.4}, "band_edges_from_the_vacuum_eV": {"r²SCAN+rVV10": {"highest_filled": -4.83, "lowest_empty": -3.8}, "HSE06-D3(BJ)": {"highest_filled": -5.0, "lowest_empty": -3.6}}, "dipole_e_Å": -0.21, "positions_Å": "Ge28 1.93 4.21 19.18; Ge29 6.07 4.21 19.18; S32 4.00 5.09 18.38; Ge44 4.00 7.10 17.12"}, {"state": "S in the fourth atomic layer", "formula": "Ge₁₀₇H₂₄S", "forms_relaxed_by_dft": 2, "bonded_neighbours_Å": {"S44": "Ge32 2.50, Ge56 2.53, Ge47 2.56, Ge46 2.56"}, "loewdin_charges_e": {"S44": -0.1, "mean of all atoms": 0.03}, "gap_eV": {"r²SCAN+rVV10": 0.5, "HSE06-D3(BJ)": 0.67}, "band_edges_from_the_vacuum_eV": {"r²SCAN+rVV10": {"highest_filled": -3.81, "lowest_empty": -3.31}, "HSE06-D3(BJ)": {"highest_filled": -3.79, "lowest_empty": -3.12}}, "dipole_e_Å": 0.03, "positions_Å": "Ge32 4.00 5.59 19.30; S44 4.00 7.02 17.25; Ge46 1.93 8.53 17.24; Ge47 6.07 8.53 17.24; Ge56 4.00 5.59 15.17"}, {"state": "S in the sixth atomic layer", "formula": "Ge₁₀₇H₂₄S", "forms_relaxed_by_dft": 2, "bonded_neighbours_Å": {"S68": "Ge80 2.50, Ge56 2.52, Ge70 2.56, Ge71 2.57"}, "loewdin_charges_e": {"S68": -0.1, "mean of all atoms": 0.03}, "gap_eV": {"r²SCAN+rVV10": 0.5, "HSE06-D3(BJ)": 0.66}, "band_edges_from_the_vacuum_eV": {"r²SCAN+rVV10": {"highest_filled": -3.84, "lowest_empty": -3.34}, "HSE06-D3(BJ)": {"highest_filled": -3.81, "lowest_empty": -3.15}}, "dipole_e_Å": -0.01, "positions_Å": "Ge56 4.00 5.59 15.30; S68 4.00 7.01 13.22; Ge70 1.93 8.52 13.23; Ge71 6.07 8.53 13.24; Ge80 4.00 5.59 11.17"}, {"state": "S in the top atomic layer, without that site's H", "formula": "Ge₁₀₇H₂₃S", "forms_relaxed_by_dft": 1, "bonded_neighbours_Å": {"S8": "Ge20 2.33, Ge5 2.41, Ge4 2.42"}, "loewdin_charges_e": {"S8": -0.15, "mean of all atoms": 0.03}, "moments_muB": {"cell": 1.0, "S8": 0.15, "Ge4": 0.14, "Ge5": 0.14}, "gap_eV": {"r²SCAN+rVV10": 0.25, "HSE06-D3(BJ)": 0.41}, "band_edges_from_the_vacuum_eV": {"r²SCAN+rVV10": {"highest_filled": -3.5, "lowest_empty": -3.25}, "HSE06-D3(BJ)": {"highest_filled": -3.46, "lowest_empty": -3.06}}, "dipole_e_Å": 0.01, "positions_Å": "Ge4 2.04 4.42 23.09; Ge5 5.96 4.42 23.09; S8 4.00 5.83 23.08; Ge20 4.00 7.11 21.14"}, {"state": "H₂ in the gas", "formula": "H₂", "bonded_neighbours_Å": {"H1": "H2 0.74"}, "loewdin_charges_e": {"H1": 0.04, "mean of all atoms": 0.04}, "homo_lumo_gap_eV": {"r²SCAN+rVV10": 10.91, "HSE06-D3(BJ)": 11.48}}]}, "notes_on_the_results": {"doubts": ["As DFT relaxed the state “S in the top atomic layer”, S8–Ge20 parted.", "The slab is bonded otherwise in the state “S in the top atomic layer” than in “S in the sixth atomic layer” (S8–Ge20 parted), so the energy between them includes that rebuilding.", "The slab is bonded otherwise in the state “S in the second atomic layer” than in “S in the sixth atomic layer” (Ge8–S20 parted), so the energy between them includes that rebuilding.", "The slab is bonded otherwise in the state “S in the third atomic layer” than in “S in the sixth atomic layer” (Ge20–S32 parted), so the energy between them includes that rebuilding."]}, "run_times": ["r²SCAN+rVV10 relaxation in our DFT code, with the learned potential PET-MAD choosing the steps, 9 runs (132 atoms): 229 to 1,001 s each on 16 vCPUs (AMD EPYC, Intel Xeon).", "r²SCAN+rVV10 single point in our DFT code, with a search for lower electronic states, 9 runs (132 atoms): 300 to 1,011 s each on 16 vCPUs (AMD EPYC, AMD EPYC 9755, Intel Xeon).", "r²SCAN+rVV10 relaxation in our DFT code, with the learned potential PET-MAD choosing the steps (131 atoms): 1,171 s on 32 vCPUs (AMD EPYC).", "r²SCAN+rVV10 single point in our DFT code, with a search for lower electronic states (131 atoms): 636 s on 32 vCPUs (Intel Xeon).", "r²SCAN+rVV10 relaxation of a molecule in our DFT code, with the learned potential PET-MAD choosing the steps (2 atoms): 15 s on 8 vCPUs (AMD EPYC).", "r²SCAN+rVV10 single point of a molecule in our DFT code, with a search for lower electronic states (2 atoms): 18 s on 8 vCPUs (AMD EPYC).", "rev-vdW-DF2 single point in our DFT code, with a search for lower electronic states, 5 runs (132 atoms): 239 to 712 s each on 16 vCPUs (AMD EPYC, Intel Xeon).", "RPBE single point in our DFT code, with a search for lower electronic states, 5 runs (132 atoms): 247 to 499 s each on 16 vCPUs (AMD EPYC, AMD EPYC 9755, Intel Xeon).", "HSE06-D3(BJ) single point in our DFT code, with a search for lower electronic states, 5 runs (132 atoms): 888 to 1,617 s each on 32 vCPUs (AMD EPYC, AMD EPYC 9755, Intel Xeon).", "ωB97M-V single point in our DFT code, with a search for lower electronic states (132 atoms): 3,960 s on 32 vCPUs (AMD EPYC).", "rev-vdW-DF2 single point in our DFT code, with a search for lower electronic states (131 atoms): 546 s on 32 vCPUs (AMD EPYC 9755).", "RPBE single point in our DFT code, with a search for lower electronic states (131 atoms): 485 s on 32 vCPUs (AMD EPYC 9755).", "HSE06-D3(BJ) single point in our DFT code, with a search for lower electronic states (131 atoms): 1,996 s on 60 vCPUs (Intel Xeon).", "rev-vdW-DF2 single point of a molecule in our DFT code, with a search for lower electronic states (2 atoms): 9 s on 8 vCPUs (AMD EPYC).", "RPBE single point of a molecule in our DFT code, with a search for lower electronic states (2 atoms): 6 s on 8 vCPUs (AMD EPYC).", "HSE06-D3(BJ) single point of a molecule in our DFT code, with a search for lower electronic states (2 atoms): 9 s on 8 vCPUs (AMD EPYC).", "ωB97M-V single point of a molecule in our DFT code, with a search for lower electronic states (2 atoms): 22 s on 8 vCPUs (AMD EPYC)."]}